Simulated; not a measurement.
{"material": "Fm-3m TaN(100) on P6₃/mmc Ti₂InN(0001)", "family": "joints between two conductors", "design": {"substrate": "Ti2InN", "film": "TaN Fm-3m", "fit": 1}, "method": "One abrupt interface between two stoichiometric slabs in vacuum, at 0 K, with the film strained to the substrate. Indices are on the axes of each space group's standard setting. Each crystal was relaxed beforehand in r²SCAN+rVV10 in VASP. The learned potential PET-MAD ranked its faces and endings, and with D3 chose the arrangement, and but for magnetic metals and some other magnets set the film's thinning and inner displacements and each slab's far face, which DFT holds as they are. r²SCAN+rVV10 in our DFT code (PAW, 480 eV, dipole correction) relaxed up to 6 Å on each side of the interface, and the same atoms of each slab alone, for up to three pairs of endings. The values are those of the pair with the highest work of separation less the cost of its two cuts, which is the potential's less what the bare slabs gain in DFT.", "check_against_measurements": {"summary": "The works were compared with published values for 30 pairs. The 6 pairs of solid elements, whose values rest on estimated surface energies, were 0.27 J/m² off (root mean square), but the 24 of a metal on a carbide, nitride or boride, mostly measured as liquid drops and then raised by 28% (the median by which the solid metals' calculated surface energies exceed their liquids' measured surface tensions), were 1.3 J/m² too high on average, and their differences hardly beat predicting none (1.15 against 1.26 J/m²). The work functions of 41 faces, nearly all of elements, were 0.31 eV off, and 0.11 eV too low on average. Works between other compounds, and the distance, are unchecked. About a fifth of the library was added after this comparison: most of its magnets, ordered alloys and semimetals, every crystal of over 24 atoms, and those with Pr, Nd or a noble gas.", "properties": {"work of separation": {"bar": "missed, with an error in a change of 1.18 J/m², against a bar of 0.45 and 1.44 for predicting no change", "least_change_taken_as_resolved": "1.45 J/m²"}, "contact potential": {"bar": "missed, with an error in a change of 0.41 eV, against a bar of 0.30 and 0.82 for predicting no change", "least_change_taken_as_resolved": "0.45 eV"}}}, "warnings": ["Nothing tests how far the two crystals would react in time, or whether this interface could be grown. Other faces, endings or oxygen contents can give very different values."], "caution": "Some of these results are doubtful; see the notes after them.", "substrate": {"formula": "Ti2InN", "space_group": "P6_3/mmc", "lattice_lengths_A": [3.065, 3.065, 13.999], "face": "(0001)", "cells_in_the_ending": 1, "outer_planes_before_relaxing": "Ti, N at 1.1 Å, Ti at 2.2 Å", "on_the_relaxed_bare_face": "each element's outermost atom lies at a depth of 0.0 Å for Ti, 1.1 Å for N and 4.6 Å for In", "bare_work_function_eV": 4.87}, "film": {"formula": "TaN", "space_group": "Fm-3m", "lattice_lengths_A": [4.389, 4.389, 4.389], "face": "(100)", "cells_in_the_ending": 1, "outer_planes_before_relaxing": "TaN, TaN at 2.2 Å", "on_the_relaxed_bare_face": "each element's outermost atom lies at a depth of 0.0 Å for N and 0.4 Å for Ta", "note": "The lattice lengths are the unstrained crystal's, and the bare levels the strained film's.", "bare_work_function_eV": 3.06}, "fit": "5 cells of TaN(100) on 6 of Ti₂InN(0001), with [011] along [11-20], in 48.8 Å² and 108 atoms; the film is strained by +2.6% and −1.2% in the plane and +0.0% along its normal", "values": {"work_of_separation_J_per_m2": 4.17, "shortest_distance_across_A": 1.97, "contact_potential_eV": -1.81}, "standard_errors": {}, "definitions": {"work_of_separation_J_per_m2": "The energy to part the interface into two relaxed slabs, with the film still strained.", "shortest_distance_across_A": "The shortest distance between an atom of the substrate and one of the film.", "contact_potential_eV": "The film's work function less the substrate's, on the bare faces that join."}, "search": ["the learned potential PET-MAD, with D3's dispersion, relaxed 32 placings of 2 pairs of endings, and has a work of separation of 4.33 J/m² for this one", "Ti₂InN ends, before relaxing and in one cell of its face, in Ti, N at 1.1 Å, Ti at 2.2 Å", "TaN ends, before relaxing and in one cell of its face, in TaN, TaN at 2.2 Å"], "other_endings": [], "bonding": "shortest distance across 1.97 Å (N–Ti, the film's atom first); contacts within 1.17 times their covalent radii and 0.7 Å of both atoms' shortest: N–Ti 20.5 per nm² at 1.97–2.60 Å, Ta–Ti 8.2 per nm² at 2.76–2.99 Å", "structure": {"cell_A": [[3.065, 0.0, 0.0], [0.0, 15.926, 0.0], [0.0, 0.0, 38.4]], "symbols": "In Ti N Ti In Ti N Ti In Ti N Ti In Ti N Ti In Ti N Ti In Ti N Ti In Ti N Ti In Ti N Ti In Ti N Ti In Ti N Ti In Ti N Ti In Ti N Ti Ta N Ta N Ta N Ta N Ta N Ta N Ta N Ta N Ta N Ta N Ta N Ta N Ta N Ta N Ta N Ta N Ta N Ta N Ta N Ta N Ta N Ta N Ta N Ta N Ta N Ta N Ta N Ta N Ta N Ta N", "substrate_atoms": 48, "positions_from_the_learned_potential_A": [[3.06, 1.76, 6.53], [1.53, 0.88, 8.98], [3.06, 15.92, 10.09], [3.06, 1.77, 11.19], [1.53, 0.88, 13.55], [0.0, 1.72, 15.88], [3.06, 0.04, 17.0], [1.53, 1.16, 18.4], [1.52, 4.41, 6.53], [3.06, 3.53, 8.98], [1.53, 2.65, 10.09], [1.53, 4.42, 11.19], [-0.0, 3.54, 13.55], [1.53, 4.45, 15.79], [1.53, 2.67, 16.78], [3.06, 3.6, 17.93], [3.06, 7.07, 6.53], [1.53, 6.19, 8.98], [3.06, 5.31, 10.09], [3.06, 7.07, 11.19], [1.53, 6.19, 13.55], [3.06, 7.06, 15.85], [3.06, 5.33, 16.91], [1.53, 6.2, 18.16], [1.52, 9.72, 6.53], [3.06, 8.84, 8.98], [1.53, 7.96, 10.09], [1.53, 9.73, 11.19], [3.06, 8.85, 13.55], [1.53, 9.77, 15.96], [1.53, 7.92, 16.87], [3.06, 8.65, 18.1], [3.06, 12.37, 6.53], [1.53, 11.5, 8.98], [3.06, 10.61, 10.09], [3.06, 12.38, 11.19], [1.53, 11.5, 13.55], [0.0, 12.38, 16.03], [0.0, 10.57, 17.09], [1.53, 11.45, 18.37], [1.52, 15.03, 6.53], [3.06, 14.15, 8.98], [1.53, 13.27, 10.09], [1.53, 15.04, 11.19], [3.06, 14.16, 13.55], [1.53, 15.02, 15.98], [1.53, 13.24, 17.11], [3.06, 14.21, 18.28], [1.54, 10.88, 31.52], [0.0, 12.48, 31.87], [0.01, 12.62, 29.6], [1.54, 11.03, 29.36], [1.53, 10.92, 27.17], [3.06, 12.51, 27.35], [3.06, 12.76, 25.18], [1.53, 11.18, 24.91], [1.53, 11.15, 22.72], [3.06, 12.72, 23.02], [0.0, 12.53, 20.8], [1.54, 11.05, 20.46], [1.54, 7.69, 31.52], [0.0, 9.29, 31.87], [0.01, 9.43, 29.6], [1.54, 7.85, 29.36], [1.53, 7.74, 27.17], [3.06, 9.32, 27.35], [3.06, 9.59, 25.18], [1.53, 8.0, 24.92], [1.53, 7.96, 22.72], [3.06, 9.58, 22.95], [0.01, 9.52, 20.66], [1.53, 8.0, 19.57], [1.54, 4.51, 31.52], [0.0, 6.11, 31.87], [0.01, 6.25, 29.6], [1.54, 4.66, 29.36], [1.53, 4.55, 27.17], [3.06, 6.13, 27.35], [3.06, 6.39, 25.15], [1.53, 4.86, 24.87], [1.53, 4.8, 22.6], [0.0, 6.38, 22.92], [3.06, 6.68, 20.68], [1.53, 3.57, 19.23], [1.54, 1.32, 31.52], [0.0, 2.92, 31.87], [0.01, 3.06, 29.6], [1.54, 1.48, 29.36], [1.53, 1.37, 27.17], [3.06, 2.95, 27.35], [0.0, 3.33, 25.16], [1.53, 1.74, 25.07], [1.53, 1.49, 22.94], [0.0, 3.13, 22.91], [0.0, 3.15, 20.65], [1.53, 1.52, 20.86], [1.54, 14.06, 31.52], [0.0, 15.66, 31.87], [0.01, 15.8, 29.6], [1.54, 14.22, 29.36], [1.53, 14.11, 27.17], [3.06, 15.69, 27.35], [3.06, 0.08, 25.1], [1.53, 14.38, 24.96], [1.53, 14.26, 22.7], [3.06, 15.85, 22.88], [3.06, 15.75, 20.64], [1.53, 15.26, 19.27]], "relaxed_positions_A": [[3.06, 1.76, 6.53], [1.53, 0.88, 8.98], [3.06, 15.92, 10.09], [3.06, 1.77, 11.19], [1.53, 0.88, 13.55], [-0.0, 1.78, 15.82], [3.06, -0.0, 16.95], [1.53, 0.92, 18.0], [1.52, 4.41, 6.53], [3.06, 3.53, 8.98], [1.53, 2.65, 10.09], [1.53, 4.42, 11.19], [0.0, 3.54, 13.55], [1.53, 4.47, 15.83], [1.53, 2.68, 16.85], [3.06, 3.58, 17.99], [3.06, 7.07, 6.53], [1.53, 6.19, 8.98], [3.06, 5.31, 10.09], [3.06, 7.07, 11.19], [1.53, 6.19, 13.55], [3.06, 7.07, 15.96], [3.06, 5.31, 17.02], [1.53, 6.12, 18.32], [1.52, 9.72, 6.53], [3.06, 8.84, 8.98], [1.53, 7.96, 10.09], [1.53, 9.73, 11.19], [3.06, 8.85, 13.55], [1.53, 9.77, 16.04], [1.53, 7.91, 17.0], [3.06, 8.69, 18.21], [3.06, 12.37, 6.53], [1.53, 11.5, 8.98], [3.06, 10.61, 10.09], [3.06, 12.38, 11.19], [1.53, 11.5, 13.55], [-0.0, 12.36, 16.09], [-0.0, 10.62, 17.18], [1.53, 11.54, 18.46], [1.52, 15.03, 6.53], [3.06, 14.15, 8.98], [1.53, 13.27, 10.09], [1.53, 15.04, 11.19], [3.06, 14.16, 13.55], [1.53, 14.98, 15.93], [1.53, 13.27, 17.18], [3.06, 14.26, 18.38], [1.53, 11.0, 31.62], [-0.0, 12.6, 31.97], [0.0, 12.74, 29.7], [1.53, 11.15, 29.46], [1.53, 11.04, 27.27], [3.06, 12.63, 27.44], [3.07, 13.05, 25.29], [1.53, 11.44, 25.02], [1.53, 11.42, 22.82], [3.06, 13.0, 23.09], [-0.0, 12.78, 20.85], [1.53, 11.23, 20.56], [1.53, 7.81, 31.62], [-0.0, 9.41, 31.97], [0.0, 9.55, 29.7], [1.53, 7.97, 29.46], [1.53, 7.86, 27.27], [3.06, 9.44, 27.44], [3.06, 9.85, 25.29], [1.53, 8.26, 25.02], [1.53, 8.16, 22.81], [3.06, 9.83, 23.02], [-0.0, 9.69, 20.8], [1.53, 8.3, 19.73], [1.53, 4.63, 31.62], [-0.0, 6.23, 31.97], [0.0, 6.36, 29.7], [1.53, 4.78, 29.46], [1.53, 4.67, 27.27], [3.06, 6.25, 27.44], [3.06, 6.67, 25.27], [1.53, 5.09, 24.97], [1.53, 5.05, 22.69], [-0.0, 6.61, 23.04], [3.06, 6.86, 20.78], [1.53, 3.96, 19.33], [1.53, 1.44, 31.62], [-0.0, 3.04, 31.97], [0.0, 3.18, 29.7], [1.53, 1.6, 29.46], [1.53, 1.49, 27.27], [3.06, 3.07, 27.44], [-0.0, 3.55, 25.29], [1.53, 1.87, 25.18], [1.53, 1.8, 23.06], [-0.0, 3.45, 22.99], [-0.0, 3.43, 20.74], [1.53, 1.81, 21.03], [1.53, 14.18, 31.62], [-0.0, 15.78, 31.97], [0.0, 15.92, 29.7], [1.53, 14.34, 29.46], [1.53, 14.23, 27.27], [3.06, 15.81, 27.44], [3.07, 0.24, 25.25], [1.53, 14.61, 25.02], [1.53, 14.5, 22.74], [3.06, 16.12, 22.99], [3.06, 16.08, 20.72], [1.53, 15.45, 19.39]], "largest_force_eV_per_A": 0.062}, "notes_on_the_results": {"warnings": ["The joined cell has rearranged, moving an atom of N in TaN by 1.8 Å, and another search could end elsewhere.", "The crystals have begun to react or mix, and the values include that. These atoms have lost at least half of their shortest bonds to their own crystal, and are bonded to the other: 2 N of TaN (from Ta to Ti)."]}, "run_times": ["structure search with the learned potential PET-MAD and D3 (108 atoms): 236 s on 16 vCPUs (AMD EPYC).", "r²SCAN+rVV10 relaxation of a slab in our DFT code, 4 runs (48 to 108 atoms): 63 to 2,027 s each on 16 vCPUs (AMD EPYC, Intel Xeon).", "r²SCAN+rVV10 single point of a slab in our DFT code, 3 runs (48 to 108 atoms): 55 to 464 s each on 16 vCPUs (Intel Xeon)."]}